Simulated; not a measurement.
{"formula": "InGaUBr6", "space_group": "P-31c", "property": "band gap", "method": {"name": "HSE06, without phonons or spin–orbit coupling", "program": "dft", "known_error": "We have no test on such magnets, and in our tests on four magnetic dioxides of actinides HSE06 missed the measured gap by 0.3 eV on average."}, "notes": ["The least direct gap is taken within one spin.", "Spin–orbit coupling, which is left out, splits the 5f bands of uranium, and may change this gap markedly.", "The remaining notes are on the crystal's structure and ground state.", "The ground state's moments on uranium are the spins alone, without the orbital moments that spin–orbit coupling brings. The real moments on uranium, and their order, may be quite different, or they may vanish.", "r²SCAN+U can choose the wrong magnetic order, or give one to a crystal that really has none."], "caution": "Some of these results are doubtful; see the notes after them.", "structure": {"cell": {"a": 7.699, "c": 13.448}, "sites": [["In", "2b", 0, 0, 0], ["Ga", "2c", "1/3", "2/3", 0.25], ["U", "2d", "2/3", "1/3", 0.25], ["Br", "12i", 0.0294, 0.3773, 0.63]], "relaxed_in": "r²SCAN+U (U = 1 eV on uranium)", "starting_structure": "a calculated one from the Alexandria database"}, "values": {"band_gap_eV": 1.93, "gap_type": "indirect", "valence_top_at": "Γ", "conduction_bottom_at": "M", "least_direct_gap_eV": 2.0, "least_direct_gap_at": "Γ", "band_gap_with_spin_orbit_eV": null, "sizes_of_the_largest_moments_within_atomic_spheres_μB": {"U": 1.95}}, "ground_state": {"method": "r²SCAN+U", "program": "dft", "energy_above_hull_meV_per_atom": 105, "band_gap_eV": 0.89, "band_gap_with_spin_orbit_eV": 0.72, "magnetic_order": "ferromagnetic", "kind_of_order_is_decided_in_this_method": false}, "notes_on_the_results": {"notes": ["Both edges belong to the majority spin.", "HSE06's state is the lower of two that were found with the d or f orbitals filled differently, by 82 meV per atom.", "HSE06 with spin–orbit coupling isn't set up here for magnets. The change that the coupling makes in r²SCAN+U would leave a gap of 1.76 eV, but what it does to this partly filled shell there needn't hold in HSE06.", "The remaining notes are on the crystal's structure and ground state.", "The magnetic order is undecided, since the lowest states are too close to rank with confidence. The spins lie 7.7 Å or more apart and hardly couple, so they would be paramagnetic at all but the lowest temperatures.", "The gap depends on the order: in r²SCAN+U and on the same k-points, another state, with opposed spins and no net moment, has a gap that is 0.16 eV wider."]}, "run_times": {"this_property": ["HSE06 single point with band energies (18 atoms, 12 k-points, bands at 2 k-points, spin-polarised): 8.5 min on 16 vCPUs (Intel Xeon).", "HSE06 single point with band energies (18 atoms, 12 k-points, bands at 2 k-points, spin-polarised): 2.9 min on 32 vCPUs (Intel Xeon).", "PBEsol+U single point, 2 runs (18 atoms, 2×2×2 k-mesh, spin-polarised): 30 to 50 s each on 4 vCPUs (Intel Xeon).", "PBEsol+U search for the lowest filling of the orbitals (18 atoms, 2×2×2 k-mesh, spin-polarised, light settings): 2.6 min on 4 vCPUs (Intel Xeon).", "Together these used 4.1 vCPU-hours."]}}